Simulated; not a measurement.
{"formula": "CsLiFe2Br8", "space_group": "C2/m", "property": "relaxed structure and formation energy", "method": {"name": "r²SCAN+U+rVV10 (U = 2.5 eV on Fe)", "program": "dft", "known_error": "On oxides and halides with a U in our tests, it missed measured formation enthalpies by 0.03 eV per atom and volumes by 2% on average. Its competing phases and elements may have used any of our builds. Put on one zero, their energies agreed within 0.13 meV per atom in nine of ten, but about one magnetic run in fifty ended in another state."}, "notes": ["A learned potential took the relaxation's first steps, and DFT finished it. No distortion of lower symmetry was looked for, except any that an order of spins or orbitals brings, so the crystal may be unstable against one.", "The hull is built from a list of measured and predicted phases of these elements, in the same method. Most of those were relaxed by a learned potential and then loosely by DFT, which in a few left the potential's cell as it was.", "The energies of the metals with a U, and of O₂, F₂ and Cl₂, each have a shift that is fitted to measured formation enthalpies.", "A label such as Br1 counts that element's sites, in the structure's order.", "The formation energy is relative to bcc Cs, bcc Li, Fe's fitted energy and solid Br₂.", "Our list of phases has no other structure of this formula, so none was compared.", "Its gap is called direct or indirect in the zone of the magnetic cell, which is twice as large as the crystal's primitive cell and folds its bands.", "In our tests on five chlorides and bromides, the gap in r²SCAN with a U was up to 1.5 eV too narrow.", "r²SCAN+U+rVV10 can choose the wrong magnetic order, or give one to a crystal that really has none."], "structure": {"cell": {"a": 10.819, "b": 7.568, "c": 9.953, "beta": 102.07}, "sites": [["Cs", "2a", 0, 0, 0], ["Li", "2c", 0, 0, 0.5], ["Fe", "4i", 0.4027, 0, 0.7047], ["Br", "4i", 0.2469, 0, 0.5029], ["Br", "4i", 0.3259, 0, 0.9092], ["Br", "8j", 0.037, 0.2525, 0.7052]], "relaxed_in": "r²SCAN+U+rVV10 (U = 2.5 eV on Fe)", "before_relaxation": {"source": "a calculated one from the Alexandria database", "space_group": "C2/m", "cell": {"a": 11.421, "b": 7.651, "c": 10.469, "beta": 98.84}, "sites": [["Cs", "2a", 0, 0, 0], ["Li", "2c", 0, 0, 0.5], ["Fe", "4i", 0.3915, 0, 0.7055], ["Br", "4i", 0.2441, 0, 0.5237], ["Br", "4i", 0.3192, 0, 0.9045], ["Br", "8j", 0.015, 0.2509, 0.6986]]}}, "values": {"formation_energy_eV_per_atom": -1.067, "energy_above_hull_meV_per_atom": 37, "band_gap_eV": 2.08, "gap_is_direct": false, "least_direct_gap_eV": 2.14, "density_g_per_cm3": 3.71, "volume_Å3_per_atom": 33.21, "magnetic_order": "antiferromagnetic", "kind_of_order_is_decided_in_this_method": true, "net_moment_μB_per_formula_unit": 0.0, "dimensions_of_bonding": 3, "is_polar": false, "nearest_neighbours_Å": {"Fe–Br": 2.34, "Li–Br": 2.67, "Cs–Br": 3.59}, "neighbours": {"Cs": "10 Br (4 at 3.59, 2 at 3.82 and 4 at 4.24 Å)", "Li": "6 Br (2 at 2.67 and 4 at 2.76 Å) [LiBr₆ octahedron]", "Fe": "4 Br (1 at 2.34, 1 at 2.35 and 2 at 2.37 Å) [FeBr₄ tetrahedron, angles 104 to 115°]", "Br1": "1 Fe at 2.34 Å and 1 Li at 2.67 Å", "Br2": "1 Fe at 2.35 Å and 3 Cs (1 at 3.82 and 2 at 4.24 Å)", "Br3": "1 Fe at 2.37 Å, 1 Li at 2.76 Å and 1 Cs at 3.59 Å"}, "lowest_mixture_of_other_formulas": [{"formula": "FeBr3", "space_group": "R-3", "share_of_atoms": 0.444, "formation_energy_eV_per_atom": -0.658, "structure_is_from": "the Materials Project"}, {"formula": "Cs3Fe2Br9", "space_group": "P6_3/mmc", "share_of_atoms": 0.389, "formation_energy_eV_per_atom": -1.343}, {"formula": "LiBr", "space_group": "Fm-3m", "share_of_atoms": 0.167, "formation_energy_eV_per_atom": -1.736, "structure_is_from": "the Materials Project"}], "energy_above_that_mixture_meV_per_atom": 37}, "notes_on_the_results": {"notes": ["Through its 6 Br, Li shares corners with 6 Fe. Through its 4 Br, Fe shares corners with 3 Li. That count leaves out Cs.", "Occupations of the d shells' natural orbitals, out of 1 for each spin, with U = 2.5 eV on Fe: Fe, majority 1.00 × 5 and minority 0.27, 0.26, 0.25, 0.13, 0.12."]}, "run_times": {"relaxation_and_ground_state": ["The learned potential PET-OMat, first guess at the structure, which DFT may not use (12 atoms): 8 s on 4 vCPUs (Intel Xeon).", "r²SCAN+U+rVV10 single point, 9 runs (12 atoms): from 7 s (30 k-points, light settings) to 16 s (32 k-points, spin-polarised, light settings) on 4 vCPUs, summing to 1.7 min.", "r²SCAN+U+rVV10 single point, 18 runs (spin-polarised): from 5 s (12 atoms, 72 k-points, light settings) to 22 s (24 atoms, 36 k-points, light settings) on 16 vCPUs, summing to 4.0 min.", "r²SCAN+U+rVV10 relaxation, 2 runs (12 atoms, spin-polarised): 12 s (30 k-points, 2 steps) and 22 s (24 k-points, 7 steps) on 16 vCPUs (Intel Xeon).", "r²SCAN+U+rVV10 single point with band energies, 2 runs (24 atoms, 54 k-points, spin-polarised): 43 s (bands at 37 k-points) and 44 s (bands at 81 k-points) on 16 vCPUs.", "Together these used 1.7 vCPU-hours."]}}